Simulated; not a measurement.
{"formula": "CeCo12B6", "space_group": "R-3m", "property": "Bader charges", "method": {"name": "r²SCAN, with Bader's analysis of the density", "program": "our DFT code", "known_error": "In our tests on over 100 crystals, our DFT code's and VASP's mean charges of an element differed by 0.01 e in the median, and by about 0.3 e at most, in perchlorates, where our DFT code's match a calculation with all the electrons."}, "notes": ["Sites are numbered by element in the order of the structure's list, and are given only where an element's atoms differ by 0.05 e or more.", "A Bader charge is not an oxidation state: in a salt it's usually smaller, and in an alloy it also counts how the atoms share the space.", "Our own script averages the atoms' charges, and gives any maximum of the density on a bond between two like atoms of a non-metal or metalloid to those atoms.", "Electrons between the atoms, as in an electride, count as an atom's unless the density has a maximum there.", "The remaining notes are on the crystal's structure and ground state.", "r²SCAN leaves the 4f electron of trivalent Ce at the Fermi level, which can make an insulator a metal. A partly filled 4f shell has several states in r²SCAN, and a calculation can end in one that is up to 0.1 eV per atom above the lowest.", "r²SCAN can give a metal moments that are too large, or that the real one lacks, and can choose the wrong order."], "structure": {"cell": {"a": 9.389, "c": 7.341}, "sites": [["Ce", "3a", 0, 0, 0], ["Co", "18g", 0.366, 0, 0.5], ["Co", "18h", 0.0908, 0.9092, 0.3667], ["B", "18h", 0.1478, 0.8522, 0.6226]], "relaxed_in": "r²SCAN", "starting_structure": "a calculated one from the Materials Project"}, "values": {"mean_charges_e": {"Ce": 1.66, "Co": 0.05, "B": -0.38}, "charges_of_unlike_sites_e": {"Co1": -0.02, "Co2": 0.12}, "mean_basin_volumes_Å3": {"Ce": 18.3, "Co": 10.2, "B": 7.7}}, "ground_state": {"method": "r²SCAN", "program": "our DFT code", "energy_above_hull_meV_per_atom": 0, "magnetic_order": "ferrimagnetic"}, "run_times": {"this_property": ["Our DFT code, r²SCAN single point with Bader charges (19 atoms, 540 k-points, spin-polarised): 65 s on 16 vCPUs (AMD EPYC)."]}}